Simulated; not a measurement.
{"formula": "Sc4CTe2S", "space_group": "P2/m", "property": "band gap", "method": {"name": "HSE06, without phonons or spin–orbit coupling, but for the values that name the coupling", "program": "dft", "known_error": "In our tests HSE06 closed several narrow gaps, of up to 0.3 eV, and an optical one of 0.75 eV. A zero can also be false where the real crystal has a lower symmetry."}, "notes": ["The calculation keeps the crystal's symmetry, so it could miss a gap that needs orbitals or charges to order, or atoms to pair."], "structure": {"cell": {"a": 6.545, "b": 3.722, "c": 6.889, "beta": 108.26}, "sites": [["Sc", "2m", 0.2358, 0, 0.8095], ["Sc", "2n", 0.203, 0.5, 0.188], ["C", "1a", 0, 0, 0], ["Te", "1f", 0, 0.5, 0.5], ["Te", "1g", 0.5, 0, 0.5], ["S", "1e", 0.5, 0.5, 0]], "relaxed_in": "r²SCAN", "starting_structure": "a calculated one from the Alexandria database"}, "values": {"band_gap_eV": 0.0, "band_gap_with_spin_orbit_eV": 0.0}, "ground_state": {"method": "r²SCAN", "program": "dft", "energy_above_hull_meV_per_atom": 58, "band_gap_eV": 0.0, "band_gap_with_spin_orbit_eV": 0.0, "magnetic_order": "none"}, "notes_on_the_results": {"notes": ["When HSE06 is made self-consistent with spin–orbit coupling, there is still no gap."]}, "run_times": {"this_property": ["HSE06 single point with band energies (8 atoms, 96 k-points, bands at 5 k-points): 23 s on 16 vCPUs (AMD EPYC).", "r²SCAN+SOC single point with band energies (8 atoms, 168 k-points, with a search for the band edges over many further k-points): 12 s on 16 vCPUs (AMD EPYC).", "HSE06+SOC single point with band energies (8 atoms, 96 k-points, bands at 3 k-points): 2.7 min on 16 vCPUs (AMD EPYC).", "Together these used 52 vCPU-minutes."]}}